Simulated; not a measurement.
{"formula": "HfS2", "space_group": "P-3m1", "property": "point defect", "of": {"defect": "Ta on Hf's site"}, "method": {"name": "r²SCAN+rVV10 supercell at one k-point, searched from several starting structures in PBEsol, corrected for its size, and set against HSE06's band edges", "program": "VASP 6.6.1, with our DFT code for the band edges and the permittivity, our DFT code for the search for higher spins, and pydefect 0.10.1 for the correction", "known_error": "Twenty donors' levels were 0.15 eV from measured ones on average, but the seven deeper than 0.1 eV were 0.4 off and the worst 1.4; formation energies were 0.5 eV off for Schottky and Frenkel pairs, nearly all in halides, and a like calculation of neutral oxygen vacancies was 0.8 eV off."}, "notes": ["Charges from +1 to −3 were calculated, in a supercell of 54 atoms whose images lie 10.9 Å apart. There, at one mean-value k-point, away from Γ, VASP relaxed 17 defect structures with PBEsol, and then, with r²SCAN+rVV10, the best at each charge that the defect held. A relaxation stops, often at its first step in the second functional, once it is predicted to gain under 4 meV more in the first or 8 meV in the second, and that gain is counted. One that runs out of steps may have up to 50 meV left. The size correction (after Kumagai and Oba) uses a static permittivity of 5 to 36 by axis.", "Where Ta has a partly filled d or f shell, its levels are less sure, since r²SCAN misplaces such a shell.", "The remaining notes are on the crystal's structure and ground state.", "A crystal with this formula and space group has been made, but this one began from another, predicted structure, and needn't have the same arrangement of atoms.", "The gap in r²SCAN+rVV10 is typically 20 to 30% too narrow, by our tests."], "caution": "Some of these results are doubtful; see the notes after them.", "values": {"host_band_gap_eV": 1.86, "stable_charges": [1, 0, -1], "transition_levels": [{"charges": "+1/0", "above_valence_band_eV": 1.19, "below_conduction_band_eV": 0.67, "kind": "electron localised at the defect"}, {"charges": "0/-1", "above_valence_band_eV": null, "below_conduction_band_eV": null}], "formation_energy_with_fermi_level_at_valence_band_top_eV": {"+1": -0.65, "0": 0.54, "-1": 2.35}, "formation_energy_with_fermi_level_in_mid_gap_eV": 0.28, "growth_for_these_energies": {"favours_the_defect": "most", "chemical_potentials_from_elements_at_0_K_eV": {"Ta": -2.59, "Hf": -4.38}, "in_equilibrium_with": ["solid TaS₂ from the Materials Project"]}, "unpaired_electrons": {"+1": 0, "0": 1, "-1": 2}, "capture_of_a_carrier": {"charge_before": 0, "captures": "hole", "zero_phonon_line_eV": 1.19, "relaxation_energy_eV": 0.28, "mean_phonon_energy_meV": 32, "huang_rhys_factor": 8.6, "classical_barrier_to_nonradiative_capture_eV": 0.74, "emission_peak_if_radiative_eV": 0.91, "emission_width_at_300_K_eV": 0.3}}, "structure": {"cell": {"a": 3.63, "c": 5.88}, "sites": [["Hf", "1a", 0, 0, 0], ["S", "2d", "1/3", "2/3", 0.2446]], "relaxed_in": "r²SCAN+rVV10", "starting_structure": "a guess, made by putting other elements into another crystal's structure, and relaxing or resizing it with learned potentials"}, "ground_state": {"method": "r²SCAN+rVV10", "program": "our DFT code", "energy_above_hull_meV_per_atom": 0, "magnetic_order": "none"}, "notes_on_the_results": {"notes": ["Aligned by the mean electrostatic potential, HSE06's valence-band top lies 0.30 eV below r²SCAN+rVV10's, and its conduction-band bottom 0.20 eV above r²SCAN+rVV10's, whose gap is 1.35 eV with the supercell's settings. These values leave out spin–orbit coupling, which hardly changes the ground state's gap. Unless it is said below, a deep level stays put while those edges move, so its depth changes by that edge's shift.", "At the level (+1/0) the electron is localised on a single Ta (one with 6 S neighbours). Its energy is taken from the orbital that it fills, in the distorted cell with that orbital empty, since r²SCAN would spread it out, and moves with the conduction-band bottom from r²SCAN to HSE06. The level (0/−1) isn't settled, since if the localised electron comes out too deep, it comes out too near the conduction band. The crossing (+1/−1) doesn't depend on that, and lies 1.50 eV above the valence-band top.", "At a charge of +1, it has 6 S at 2.46 Å, where Hf had 6 S at 2.54 Å. At a charge of −1, with two unpaired electrons and 54% of the atoms' spin on one Ta, it has 6 S at 2.50 to 2.54 Å, where Hf had 6 S at 2.54 Å. At a charge of 0 the defect has the localised electron. 51% of its orbital is on one Ta, with 22% in all on two Hf nearby. The Ta's 6 bonds to S, of 2.46 Å, lengthen by between 0.00 and 0.04 Å.", "Where a closed shell's last filled and first empty orbitals lay close in energy and were at least partly localised, our DFT code relaxed it in r²SCAN+rVV10 both without spin and as a triplet. For the charge of −1, where they lay 0.06 eV apart, the triplet was then relaxed in VASP too, and there it lies 0.17 eV lower than the closed shell, and so takes its place. No state with opposed spins and no net moment was sought.", "At a charge of 0 the defect can capture a hole from the valence-band top, which frees 1.19 eV. The atoms then move, by 1.6 amu^½ Å in mass-weighted distance, and give 0.28 eV to phonons, so the emission peaks at 0.91 eV. Of that relaxation, 0.18 eV is the correction for the cell's size, mostly for the ions' polarisation beyond it. The motion and its forces are only those within the cell. By the forces that set off that motion, the phonons' mean energy is 32 meV, and so the Huang–Rhys factor is 8.6. That makes the band 0.22 eV wide at half its height in the cold, and 0.30 eV at 300 K. The two states' parabolas cross 0.74 eV up, which is the classical barrier to capture without light. Any error in HSE06's gap passes into these energies. Stiff modes rule the phonons' mean energy, so the Huang–Rhys factor is a lower bound. In our tests in GaN, this method's emission peaks were 0.15 to 0.9 eV too low.", "These numbers aren't settled, and are only for information. Counted from the valence-band top, the runs put the level (0/−1) at 1.81 eV.", "With the Fermi level less than 0.65 eV above the valence-band top its energy is below zero, so it would form until it had pushed the Fermi level back.", "Each charge's spin was chosen in PBEsol, unless a triplet was run as above, and at a k-point that splits degenerate levels, so a higher one may be the true one. Only the nearest neighbours are listed, so longer bonds may be left out.", "The remaining notes are on the crystal's structure and ground state.", "The crystal's relaxation began in space group P-3m1 with 9 atoms in the primitive cell, and ended within 0.03 Å of a smaller cell in that group.", "Only estimates put some other structures of this formula higher, so one may still be lower. They rest on stored DFT results in our DFT code's r²SCAN, shifted by a fit to the scale of our DFT code's r²SCAN+rVV10. Only the shift depends on structures that a learned potential relaxed."]}, "run_times": {"this_property": ["Our DFT code, r²SCAN single point, 2 runs (3 atoms): 4 s (196 k-points) and 5 s (700 k-points) on 4 vCPUs (AMD EPYC).", "Our DFT code, r²SCAN single point with band energies, 3 runs (3 atoms): from 6 s (196 k-points, bands at 119 k-points) to 6 s (320 k-points, bands at 4 k-points) on 4 vCPUs (AMD EPYC), summing to 18 s.", "Our DFT code, HSE06 single point with band energies (3 atoms, 288 k-points, bands at 4 k-points): 49 s on 16 vCPUs (Intel Xeon).", "Our DFT code, r²SCAN DFPT Γ-point phonons, permittivity and Born charges with their ground state (3 atoms, 288 k-points, further k-points of its own for the field's response): 27 s on 4 vCPUs (AMD EPYC).", "pydefect, finite-size charge corrections, 24 runs: 2 to 5 s each on 4 vCPUs, summing to 64 s.", "Our DFT code, r²SCAN+rVV10 relaxation of a supercell's atoms, to compare its spins, 2 runs (54 atoms, 1 k-point): 83 s (3 steps) and 3.3 min (spin-polarised, 4 steps) on 4 vCPUs (Intel Xeon).", "Its runs, timed or not, include those on the perfect crystal, and any on an element, but not those behind its hull of competing phases."]}}